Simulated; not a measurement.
{"series": "Guests making the same hops into vacancies of amorphous Ta₅₀Si₂₀N₃₀, in which only the guest changes", "guest": "Ir", "host": "amorphous Ta₅₀Si₂₀N₃₀", "what": "One Ir atom on a site of Ta, hopping into a vacancy of that site's element beside it. A real glass needn't diffuse by vacancies, which can close up, above all when it's warm.", "method": "Plane-wave PAW DFT in our DFT code, in neutral cells at the host's own lattice, with a Gaussian smearing of 0.1 eV and no vibrational terms. r²SCAN relaxed the atoms to about 0.025 eV/Å, and ran climbing-image elastic bands to 0.06, at the one k-point (¼, ¼, ¼) and without the program's default test that a top has only one unstable direction. Its energies are single points with a search for lower electronic states, on a shifted 2×2×2 mesh, with a smooth cutoff centred on 570 eV, and are extrapolated to no smearing. PBEsol and RPBE have the same structures, scaled to the host's volume in that functional, with no relaxation or search of their own, so a very low barrier can come out negative. They start from r²SCAN's state, or for a foreign guest from V to Ni afresh, with a moment on it.", "search": "The learned potential PET-MAD-S 1.6 tried 24 random vacancies, each with up to three of its nearest like atoms. 23 stayed open at both ends of a hop with a barrier, and each took its easiest such hop. r²SCAN ran 12 of them for the host's own atom, and these are among those that it confirmed. So they aren't a fair sample of all its sites, and probably favour that atom over a guest. A guest starts from that atom's band. The potential also relaxed three bowed paths for it, and r²SCAN ran the lowest that went another way, if that was about as low. Other neighbours' hops, and the vacancy's way back round the guest, weren't tried.", "definitions": "The substitution energy is that of exchanging a host atom for the guest, with both elements as reservoirs. It and the binding count from any lower state to which the host relaxed once its atom was put back (host_settled_by_eV). A vacancy's formation energy is against its own element too. The binding is positive where the guest makes the vacancy cheaper to form. The barrier is the path's top over its start. The activation over the host's own atom is the guest's barrier, less that atom's on the same hop and less the binding. An element's reference is its crystal, relaxed in each functional: face-centred cubic Ir; body-centred cubic Ta. A rate is (kT/h) exp(−barrier/kT), with that prefactor assumed, for a guest that is already at the start. It ignores the hop back, and so is no rate of diffusion. Neighbours lie within 0.45 Å of the sum of the two covalent radii. Charges and volumes are Bader's, and are null where the program warned of unstable basins at or beside the guest, and for Be, whose charges proved erratic. Moments are Hirshfeld's, and in a host that is otherwise no magnet a small one on the cell alone may be an artefact. atoms_near lists those within 3.6 Å of the guest, by their x, y and z from it in Å. band is at the one k-point, and gives each image's distance of the guest from its start in Å, and its energy in eV. Of the other bands, an unfinished one was usually stopped as too high, so its top is no saddle, and one to no well ends under 0.05 eV below its top. band's_warnings are the program's own codes. estimated_change_at_a_relaxed_volume_eV comes from the pressures and the bulk modulus, and isn't included in any value.", "lab_check": "This sort of host hasn't been checked. In metallic glasses, changes between guests in the main method's mean activation over the host's own atom missed those in measured activation energies of diffusion by 105% of their size.", "known_errors": "Sites differ, and one guest's barriers in one host scatter by a median 60% of their mean. A missed path leaves a barrier too high. Twice as many bowed paths from another seed moved 48 barriers by a mean of 0.000 eV (0.0% of their mean size). Going from the one k-point to the mesh moved 1309 barriers of voids and vacancies by a mean of 0.05 eV (5% of their mean size), and a 3×3×3 mesh then moved 16 voids' barriers by a mean of 0.02 eV (1% of their mean size). VASP's r²SCAN, on the same structures, differed from 23 barriers by a mean of 0.005 eV (0.5% of their mean size). The test of a top's order left 13 voids' barriers unchanged, 12 of them in metallic glasses. Three more, in trial cells of nitrides, gave no comparison, as the repeat found a lower start. No larger cell was tried.", "the_host": {"cells": "3 periodic cells with no surface, chosen from four or five for a low energy and no strong Bragg peak, though so small a cell can be partly ordered or demixed. Learned potentials quenched them from the melt (NEP89, under 1 GPa, at about 9, 30 and 100 K/ps), with springs to keep hot anions from pairing. The learned PET-MAD-S 1.6 annealed each briefly and kept whichever of 750 or more local disturbances, swaps of unlike atoms among them, lowered it, and r²SCAN relaxed it to about zero stress. Such a glass can still settle further, and a deposited film can be more porous, less pure or crystalline.", "atoms_in_a_cell": {"N": 33, "Si": 22, "Ta": 55}, "in_r²SCAN_without_spin": {"density_g_cm3": 12.28, "one_cell's_rough_bulk_modulus_GPa": 220, "states_at_the_Fermi_level_per_eV_and_atom": 0.37, "mean_Bader_charges_e": {"N": -1.72, "Si": -0.85, "Ta": 1.37}}}, "over_the_hops": {"on_Ta_sites": {"substitution_energy_eV": {"count": 4, "mean": {"PBEsol": 1.16, "RPBE": 0.91}, "r²SCAN's_range": [0.49, 1.28], "r²SCAN's_standard_error": 0.18, "methods'_agreement_beyond_0.05_eV": {"on_each_member's_sign": {"agree": 4, "disagree": 0}, "on_each_pair's_order": {"agree": 4, "disagree": 0, "too_close_to_tell": 2}}}, "binding_to_the_vacancy_eV": {"count": 4, "mean": {"r²SCAN": 0.11, "PBEsol": 0.05, "RPBE": 0.1}, "r²SCAN's_range": [-0.17, 0.33], "r²SCAN's_standard_error": 0.11, "methods'_agreement_beyond_0.05_eV": {"on_each_member's_sign": {"agree": 3, "disagree": 0, "too_close_to_tell": 1}, "on_each_pair's_order": {"agree": 5, "disagree": 0, "too_close_to_tell": 1}}}, "barrier_eV": {"count": 4, "mean": {"r²SCAN": 1.09, "PBEsol": 1.13, "RPBE": 1.02}, "r²SCAN's_range": [0.62, 2.03], "r²SCAN's_standard_error": 0.32, "methods'_agreement_beyond_0.05_eV": {"on_each_member's_sign": {"agree": 4, "disagree": 0}, "on_each_pair's_order": {"agree": 5, "disagree": 1}}}, "activation_over_the_host's_own_atom_eV": {"count": 4, "mean": {"PBEsol": -0.65, "RPBE": -0.69}, "r²SCAN's_range": [-1.79, 0.02], "r²SCAN's_standard_error": 0.38, "methods'_agreement_beyond_0.05_eV": {"on_each_member's_sign": {"agree": 3, "disagree": 0, "too_close_to_tell": 1}, "on_each_pair's_order": {"agree": 6, "disagree": 0}}}}}, "hops": [{"hop": 1, "cell": 1, "between_sites_of": "Ta", "barrier_eV": {"PBEsol": 0.72, "RPBE": 0.71}, "end_over_start_eV": {"r²SCAN": 0.34, "PBEsol": 0.36, "RPBE": 0.34}, "substitution_energy_eV": {"RPBE": 1.0}, "binding_to_the_vacancy_eV": {"r²SCAN": -0.17, "PBEsol": -0.19, "RPBE": -0.16}, "activation_over_the_host's_own_atom_eV": {"r²SCAN": -0.87, "PBEsol": -0.73, "RPBE": -0.74}, "barrier_of_the_host's_own_atom_eV": {"r²SCAN": 1.83, "PBEsol": 1.65, "RPBE": 1.61}, "vacancy's_formation_energy_with_no_guest_eV": {"r²SCAN": 1.97, "PBEsol": 2.22, "RPBE": 1.62}, "log10_of_the_hop's_rate_per_s": {"100 °C": {"r²SCAN": 2.2, "PBEsol": 3.1, "RPBE": 3.3, "spread": 1.1}, "400 °C": {"r²SCAN": 7.2, "PBEsol": 7.7, "RPBE": 7.8, "spread": 0.6}}, "in_r²SCAN": {"with_no_vacancy": {"distance_from_the_site_Å": 0.5, "neighbours": {"N": {"count": 1, "shortest_Å": 2.1, "mean_Å": 2.1}, "Si": {"count": 3, "shortest_Å": 2.35, "mean_Å": 2.49}, "Ta": {"count": 5, "shortest_Å": 2.81, "mean_Å": 3.0}}, "charge_e": -1.32, "volume_Å³": 21.9, "moment_μB": 0.0}, "at_the_start": {"neighbours": {"N": {"count": 1, "shortest_Å": 2.14, "mean_Å": 2.14}, "Si": {"count": 3, "shortest_Å": 2.35, "mean_Å": 2.47}, "Ta": {"count": 6, "shortest_Å": 2.81, "mean_Å": 3.23}}, "charge_e": -1.17, "volume_Å³": 23.4, "moment_μB": 0.0}, "at_the_top": {"neighbours": {"N": {"count": 1, "shortest_Å": 2.17, "mean_Å": 2.17}, "Si": {"count": 2, "shortest_Å": 2.69, "mean_Å": 2.74}, "Ta": {"count": 7, "shortest_Å": 2.61, "mean_Å": 3.09}}, "volume_Å³": 21.9, "moment_μB": 0.0, "atoms_near": "N -1.26 1.70 0.46; Ta 2.40 -0.36 -0.98; Ta 0.98 -2.08 1.33; Si -1.49 -0.84 2.07; Si 0.39 0.09 -2.76; N -2.65 -0.63 -0.76; Ta -1.72 -2.35 -0.19; Ta 0.54 -2.35 -2.13; Ta -3.16 0.82 0.61; Ta -0.42 3.33 -0.42; Si 2.88 -0.23 1.87; Ta -2.06 -0.66 -2.75; Si -1.08 1.96 -2.69"}, "moving_most_across_the_top": "the guest", "at_the_end": {"neighbours": {"N": {"count": 1, "shortest_Å": 2.37, "mean_Å": 2.37}, "Si": {"count": 1, "shortest_Å": 2.36, "mean_Å": 2.36}, "Ta": {"count": 8, "shortest_Å": 2.52, "mean_Å": 3.07}}, "charge_e": -1.17, "volume_Å³": 23.0, "moment_μB": 0.0}, "jump_Å": 2.57, "neighbours_left_behind": 6, "other_atoms_that_moved_over_1_Å": [], "band": [[0.0, 0.0], [0.8, 0.24], [1.1, 0.06], [1.3, 0.14], [1.8], [2.3, 0.62], [2.6, 0.39]], "band's_warnings": ["neb_end_point"], "moved_with_spin": false, "rise_in_the_cell's_pressure_from_start_to_top_GPa": -0.05, "estimated_change_at_a_relaxed_volume_eV": {"barrier": 0.0}}}, {"hop": 2, "cell": 1, "between_sites_of": "Ta", "barrier_eV": {"r²SCAN": 0.62, "PBEsol": 0.78, "RPBE": 0.56}, "end_over_start_eV": {"r²SCAN": 0.01, "PBEsol": 0.2, "RPBE": -0.06}, "substitution_energy_eV": {"r²SCAN": 1.28, "PBEsol": 1.35}, "binding_to_the_vacancy_eV": {"r²SCAN": 0.24, "PBEsol": 0.22, "RPBE": 0.24}, "activation_over_the_host's_own_atom_eV": {"r²SCAN": -1.79, "PBEsol": -1.62, "RPBE": -1.64}, "barrier_of_the_host's_own_atom_eV": {"r²SCAN": 2.17, "PBEsol": 2.17, "RPBE": 1.96}, "vacancy's_formation_energy_with_no_guest_eV": {"r²SCAN": 1.05, "PBEsol": 1.35, "RPBE": 0.87}, "log10_of_the_hop's_rate_per_s": {"100 °C": {"r²SCAN": 4.5, "PBEsol": 2.3, "RPBE": 5.4, "spread": 3.1}, "400 °C": {"r²SCAN": 8.5, "PBEsol": 7.3, "RPBE": 9.0, "spread": 1.7}}, "in_r²SCAN": {"with_no_vacancy": {"distance_from_the_site_Å": 0.3, "neighbours": {"N": {"count": 2, "shortest_Å": 2.09, "mean_Å": 2.22}, "Si": {"count": 3, "shortest_Å": 2.47, "mean_Å": 2.55}, "Ta": {"count": 7, "shortest_Å": 2.95, "mean_Å": 3.19}}, "charge_e": -0.72, "volume_Å³": 20.2, "moment_μB": 0.0}, "at_the_start": {"neighbours": {"N": {"count": 2, "shortest_Å": 2.12, "mean_Å": 2.2}, "Si": {"count": 3, "shortest_Å": 2.42, "mean_Å": 2.59}, "Ta": {"count": 6, "shortest_Å": 2.89, "mean_Å": 3.17}}, "charge_e": -0.67, "volume_Å³": 21.1, "moment_μB": 0.0, "atoms_near": "N 0.95 -1.39 1.29; N -0.53 1.63 -1.51; Si -0.79 1.32 1.87; Si -2.20 -0.88 0.68; Si -1.24 -2.38 -1.02; Ta 1.50 2.18 -1.16; Ta 1.87 0.37 2.23; Ta -0.51 -1.29 2.88; Ta -1.41 2.90 -0.07; Ta -0.06 0.66 -3.29; Si 3.29 0.75 0.01; Ta 2.90 -1.70 0.42; N 1.90 -2.44 -1.44"}, "at_the_top": {"neighbours": {"N": {"count": 1, "shortest_Å": 2.24, "mean_Å": 2.24}, "Si": {"count": 4, "shortest_Å": 2.24, "mean_Å": 2.44}, "Ta": {"count": 2, "shortest_Å": 2.7, "mean_Å": 3.09}}, "charge_e": -1.37, "volume_Å³": 24.7, "moment_μB": 0.0, "atoms_near": "N 0.92 1.40 -1.48; Si -1.28 -1.41 1.17; Si 0.73 0.94 2.02; Si -2.14 1.23 -0.49; Si 0.11 -2.55 -0.82; Ta 0.14 2.69 0.05; Ta 1.42 0.29 -3.17; N 2.53 -1.81 1.62"}, "moving_most_across_the_top": "the guest", "at_the_end": {"neighbours": {"Si": {"count": 4, "shortest_Å": 2.32, "mean_Å": 2.42}, "Ta": {"count": 3, "shortest_Å": 2.62, "mean_Å": 2.93}}, "charge_e": -1.59, "volume_Å³": 23.2, "moment_μB": 0.0}, "jump_Å": 3.06, "neighbours_left_behind": 9, "other_atoms_that_moved_over_1_Å": [], "band": [[0.0, 0.0], [0.2, 0.17], [0.9, 0.69], [1.5], [1.8, 0.54], [2.1, 0.47], [2.6, 0.39], [3.1, 0.1]], "moved_with_spin": false, "rise_in_the_cell's_pressure_from_start_to_top_GPa": 0.94, "estimated_change_at_a_relaxed_volume_eV": {"barrier": 0.01}}}, {"hop": 3, "cell": 2, "between_sites_of": "Ta", "barrier_eV": {"r²SCAN": 0.92, "PBEsol": 0.88, "RPBE": 0.89}, "end_over_start_eV": {"r²SCAN": 0.17, "PBEsol": 0.18, "RPBE": 0.08}, "substitution_energy_eV": {"r²SCAN": 1.17, "PBEsol": 1.33, "RPBE": 1.08}, "binding_to_the_vacancy_eV": {"r²SCAN": 0.05, "PBEsol": -0.07, "RPBE": 0.02}, "activation_over_the_host's_own_atom_eV": {"r²SCAN": -0.52, "PBEsol": -0.52, "RPBE": -0.43}, "barrier_of_the_host's_own_atom_eV": {"r²SCAN": 1.39, "PBEsol": 1.46, "RPBE": 1.3}, "vacancy's_formation_energy_with_no_guest_eV": {"r²SCAN": 1.2, "PBEsol": 1.54, "RPBE": 0.99}, "log10_of_the_hop's_rate_per_s": {"100 °C": {"r²SCAN": 0.5, "PBEsol": 1.1, "RPBE": 0.9, "spread": 0.6}, "400 °C": {"r²SCAN": 6.3, "PBEsol": 6.6, "RPBE": 6.5, "spread": 0.3}}, "in_r²SCAN": {"with_no_vacancy": {"distance_from_the_site_Å": 0.5, "neighbours": {"N": {"count": 1, "shortest_Å": 2.0, "mean_Å": 2.0}, "Si": {"count": 3, "shortest_Å": 2.39, "mean_Å": 2.54}, "Ta": {"count": 6, "shortest_Å": 2.63, "mean_Å": 2.97}}, "charge_e": -0.72, "volume_Å³": 18.7, "moment_μB": 0.0}, "at_the_start": {"neighbours": {"N": {"count": 2, "shortest_Å": 2.07, "mean_Å": 2.1}, "Si": {"count": 3, "shortest_Å": 2.42, "mean_Å": 2.45}, "Ta": {"count": 4, "shortest_Å": 2.76, "mean_Å": 3.2}}, "charge_e": -0.43, "volume_Å³": 20.3, "moment_μB": 0.0, "atoms_near": "N 0.91 -1.78 -0.53; N -0.78 1.76 0.90; Si 0.30 1.06 -2.16; Si -1.75 -0.13 -1.73; Si 0.78 -0.34 2.31; Ta -2.55 0.75 0.74; N 2.94 0.40 -0.70; Ta 2.81 1.13 1.20; Ta -0.38 -2.70 -1.90; Ta 2.73 -1.45 -1.54; N 2.01 2.89 0.36; Ta 0.56 2.91 2.04"}, "at_the_top": {"neighbours": {"N": {"count": 2, "shortest_Å": 2.04, "mean_Å": 2.17}, "Si": {"count": 3, "shortest_Å": 2.26, "mean_Å": 2.54}, "Ta": {"count": 4, "shortest_Å": 2.82, "mean_Å": 3.18}}, "charge_e": -0.65, "volume_Å³": 21.8, "moment_μB": 0.0, "atoms_near": "N 1.10 -1.07 -1.35; Si 1.28 0.43 1.82; N -0.60 2.15 0.54; Si 0.24 -1.81 1.77; Si -1.42 0.34 -2.41; Ta -2.45 1.39 0.09; Ta 1.76 -2.67 -0.27; Ta -1.01 1.45 2.80; Ta -0.25 -2.09 -2.66; Si 0.16 2.12 -2.73; N -1.80 -2.67 -1.35; N 3.04 1.07 -1.36; N -3.54 -0.59 0.13"}, "moving_most_across_the_top": "the guest", "at_the_end": {"neighbours": {"N": {"count": 1, "shortest_Å": 2.04, "mean_Å": 2.04}, "Si": {"count": 3, "shortest_Å": 2.26, "mean_Å": 2.54}, "Ta": {"count": 5, "shortest_Å": 2.88, "mean_Å": 3.21}}, "charge_e": -1.12, "volume_Å³": 23.3, "moment_μB": 0.0}, "jump_Å": 1.61, "neighbours_left_behind": 4, "other_atoms_that_moved_over_1_Å": [], "band": [[0.0, 0.0], [0.0, 0.03], [0.1, 0.11], [0.5, 0.68], [1.0], [1.4, 0.46], [0.29]], "moved_with_spin": false, "rise_in_the_cell's_pressure_from_start_to_top_GPa": -0.16, "estimated_change_at_a_relaxed_volume_eV": {"barrier": 0.0}}}, {"hop": 4, "cell": 3, "between_sites_of": "Ta", "barrier_eV": {"r²SCAN": 2.03, "PBEsol": 2.15, "RPBE": 1.9}, "end_over_start_eV": {"r²SCAN": 0.49, "PBEsol": 0.54, "RPBE": 0.49}, "substitution_energy_eV": {"r²SCAN": 0.49, "PBEsol": 0.78, "RPBE": 0.38}, "binding_to_the_vacancy_eV": {"r²SCAN": 0.33, "PBEsol": 0.25, "RPBE": 0.3}, "activation_over_the_host's_own_atom_eV": {"r²SCAN": 0.02, "PBEsol": 0.29, "RPBE": 0.03}, "barrier_of_the_host's_own_atom_eV": {"r²SCAN": 1.68, "PBEsol": 1.61, "RPBE": 1.57}, "log10_of_the_hop's_rate_per_s": {"100 °C": {"r²SCAN": -14.5, "PBEsol": -16.1, "RPBE": -12.8, "spread": 3.3}, "400 °C": {"r²SCAN": -2.1, "PBEsol": -2.9, "RPBE": -1.1, "spread": 1.8}}, "in_r²SCAN": {"with_no_vacancy": {"distance_from_the_site_Å": 0.9, "neighbours": {"N": {"count": 1, "shortest_Å": 2.08, "mean_Å": 2.08}, "Si": {"count": 3, "shortest_Å": 2.4, "mean_Å": 2.48}, "Ta": {"count": 6, "shortest_Å": 2.75, "mean_Å": 2.92}}, "charge_e": -1.24, "volume_Å³": 20.5, "moment_μB": 0.0}, "at_the_start": {"neighbours": {"N": {"count": 1, "shortest_Å": 2.05, "mean_Å": 2.05}, "Si": {"count": 4, "shortest_Å": 2.42, "mean_Å": 2.59}, "Ta": {"count": 5, "shortest_Å": 2.72, "mean_Å": 2.86}}, "charge_e": -1.2, "volume_Å³": 21.6, "moment_μB": 0.0}, "at_the_top": {"neighbours": {"N": {"count": 1, "shortest_Å": 2.02, "mean_Å": 2.02}, "Si": {"count": 3, "shortest_Å": 2.33, "mean_Å": 2.37}, "Ta": {"count": 3, "shortest_Å": 2.71, "mean_Å": 2.93}}, "charge_e": -1.34, "volume_Å³": 22.7, "moment_μB": 0.0}, "moving_most_across_the_top": "the guest", "at_the_end": {"neighbours": {"N": {"count": 1, "shortest_Å": 2.25, "mean_Å": 2.25}, "Si": {"count": 2, "shortest_Å": 2.29, "mean_Å": 2.31}, "Ta": {"count": 6, "shortest_Å": 2.72, "mean_Å": 2.91}}, "charge_e": -1.71, "volume_Å³": 23.7, "moment_μB": 0.0}, "jump_Å": 3.29, "neighbours_left_behind": 8, "other_atoms_that_moved_over_1_Å": [], "band": [[0.0, 0.0], [1.2, 0.08], [1.1, 0.47], [1.2, 0.24], [1.2, 0.23], [1.9, 1.86], [2.5, 0.08], [2.8, 0.23], [3.2, 0.61], [3.3, 0.39]], "band's_warnings": ["neb_end_point"], "other_bands'_tops_eV": ["2.12 (unfinished)"], "moved_with_spin": false, "rise_in_the_cell's_pressure_from_start_to_top_GPa": 0.47, "estimated_change_at_a_relaxed_volume_eV": {"barrier": -0.01}}}], "run_times": ["r²SCAN relaxations and elastic bands in our DFT code, for a hop into a vacancy, 4 runs (109 atoms): 32 to 40 s each on one H200.", "searches for lower electronic states, and single points in r²SCAN, PBEsol and RPBE, in our DFT code, 11 runs (109 to 110 atoms): 1,035 to 5,884 s each on 16 vCPUs (AMD EPYC).", "a search for paths on the learned potential PET-MAD-S 1.6, 4 runs (109 atoms): 459 to 754 s each on 4 vCPUs (AMD EPYC).", "r²SCAN relaxations and elastic bands in our DFT code, for a hop into a vacancy, 4 runs (109 atoms): 999 to 1,740 s each on 16 vCPUs (AMD EPYC).", "searches for lower electronic states, and single points in r²SCAN, PBEsol and RPBE, in our DFT code, 4 runs (109 atoms): 112 to 136 s each on one H200.", "r²SCAN relaxations in our DFT code, of a guest on the host's site, 4 runs (110 atoms): 200 to 493 s each on 8 vCPUs (AMD EPYC).", "r²SCAN relaxation of an element's crystal in our DFT code, 2 runs (1 atoms): 9 to 21 s each on 8 vCPUs (AMD EPYC).", "PBEsol relaxation of an element's crystal in our DFT code, 2 runs (1 atoms): 7 to 16 s each on 8 vCPUs (AMD EPYC).", "RPBE relaxation of an element's crystal in our DFT code, 2 runs (1 atoms): 7 to 20 s each on 8 vCPUs (AMD EPYC)."]}